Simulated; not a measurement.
{"formula": "AgPuTiS4", "space_group": "Imma", "property": "Bader charges", "method": {"name": "r²SCAN, with Bader's analysis of the density", "program": "our DFT code", "known_error": "In our tests on over 100 crystals, our DFT code's and VASP's mean charges of an element differed by 0.01 e in the median, and by about 0.3 e at most, in perchlorates, where our DFT code's match a calculation with all the electrons."}, "notes": ["A Bader charge is not an oxidation state: in a salt it's usually smaller, and in an alloy it also counts how the atoms share the space.", "Our own script averages the atoms' charges, and gives any maximum of the density on a bond between two like atoms of a non-metal or metalloid to those atoms.", "Electrons between the atoms, as in an electride, count as an atom's unless the density has a maximum there.", "The values leave out spin–orbit coupling.", "The remaining notes are on the crystal's structure and ground state.", "A partly filled 5f shell has several states in r²SCAN, and a calculation can end in one that is up to 0.1 eV per atom above the lowest, with another gap and another ranking of the magnetic orders.", "r²SCAN puts the filled 5f levels of plutonium too high and the empty ones too low, which can close a gap, and then makes its magnetic order unreliable.", "r²SCAN can give a metal moments that are too large, or that the real one lacks, and can choose the wrong order."], "caution": "The crystal's structure or ground state is in some doubt; see the notes after the results.", "structure": {"cell": {"a": 7.244, "b": 8.064, "c": 10.736}, "sites": [["Ag", "4e", 0, 0.25, 0.6477], ["Pu", "4a", 0, 0, 0], ["Ti", "4c", 0.25, 0.25, 0.25], ["S", "8h", 0, 0.0388, 0.2528], ["S", "8i", 0.2493, 0.25, 0.0231]], "relaxed_in": "r²SCAN", "starting_structure": "a calculated one from the Alexandria database"}, "values": {"mean_charges_e": {"Ag": 0.5, "Pu": 1.86, "Ti": 1.84, "S": -1.05}, "mean_basin_volumes_Å3": {"Ag": 22.9, "Pu": 19.7, "Ti": 9.3, "S": 26.2}}, "ground_state": {"method": "r²SCAN", "program": "our DFT code", "energy_above_hull_meV_per_atom": 13, "magnetic_order": "ferromagnetic"}, "notes_on_the_results": {"notes": ["The remaining notes are on the crystal's structure and ground state.", "The ground state's moments on plutonium are the spins alone, without the orbital moments that spin–orbit coupling brings. The real moments on plutonium, and their order, may be quite different, or they may vanish.", "Spin–orbit coupling takes the ground state's density of states at the Fermi level from 0.42 to 0.56 per eV per atom."]}, "run_times": {"this_property": ["Our DFT code, r²SCAN single point with Bader charges (14 atoms, 384 k-points, spin-polarised): 2.1 min on 16 vCPUs (Intel Xeon)."]}}